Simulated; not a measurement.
{"material": "amorphous Al₀.₈Si₀.₂N₁.₀₇ on monolayer WSe₂", "family": "amorphous insulators on monolayer channels", "design": {"channel": "WSe2", "host": "Al", "guest": "Si", "share": 0.2, "nitrogen": 1}, "what": "one periodic stack of amorphous Al₀.₈Si₀.₂N₁.₀₇ and monolayer WSe₂, with two interfaces", "formula": "Al64W12H8N88Se24Si16", "method": "A stack is periodic, with one perfect trigonal prismatic sheet of 12 formula units between the two faces of a film of the insulator. The film was melted and quenched alone by the learned potential PET-MAD, with every mass set to 25 u, and four hydrogens on each face, which extra anions balance (two H₂O in an oxide). Restraints kept it within 21 Å, the anions apart, and each hydrogen on an anion near its face. That potential, with D3's dispersion, laid the sheet on the film and set the stack's height. Then r²SCAN+rVV10 relaxed its atoms for up to about eight steps at Γ, and r²SCAN at one other k-point lined up the sheet and the film's middle by the potentials at their atoms. The insulator's edges are medians over 6 cells of the glass alone, which PET-MAD quenched and r²SCAN relaxed. They are from PBE0 with 1/ε∞ of exact exchange, in one snapshot of PET-MAD's zero-point and 300 K vibrations. The sheet is cut from the 2H crystal, as r²SCAN+rVV10 relaxes that. Its edges are the free sheet's in HSE06, each moved as spin–orbit coupling moves r²SCAN's. The code is our DFT code, but for the crystal, the spin–orbit shifts and the glass's ε∞, which are VASP's.", "check_against_measurements": {"summary": "This method failed its check, against 20 barriers for holes by photoemission on MoS₂ and WS₂ of one or more layers. A change of insulator was 1.31 eV off (root mean square), where 0.5 was allowed and predicting no change gives 1.28. The values were 1.0 eV off, and the worst, one each of TiO₂ and ZnO, 2.5 eV. Three changes of channel on silica were 0.95 eV off, against 0.57. Six conduction edges by internal photoemission were from 0.4 eV too low to 1.4 eV too high. These figures are from before hydrogen was tethered to the anions in the melt. The channel's gap, which the barrier for electrons subtracts, is unchecked, as are the density, the permittivity and the bonds.", "properties": {}}, "caveats": ["The barriers rest on the dipoles of the film's faces, which the potential and the assumed amount of hydrogen set, and the standard errors leave that out. The potential feels no long-range field, and nothing keeps a film unpolarised. So a stack's barriers are for the film's middle, between faces whose own can differ by 2 eV. An insulator that is grown on a sheet may meet it quite differently, and its screening of the sheet's gap isn't included.", "A stack has a gap if r²SCAN gives it over 0.3 eV at its one k-point. The others are averaged in, and the mean is unsound if they are the majority.", "By our own rule, a cell is partly crystallised if its cations' strongest Bragg peak is over half a perfect crystal's. Glassy ones have 0.15 to 0.4 of it, and some lie between.", "The hybrid's gaps of these glasses can miss those of real films by about 2 eV either way. Silica's is 9.9 eV against a measured 8.9 (Afanas'ev and Stesmans, 2000).", "The quick quench leaves defects in some films, such as molecules of water, or silicon with under four anions."], "this_stack": {"electron_barrier_ev": 1.849, "hole_barrier_ev": 0.572, "r2scan_gap_at_one_k_point_ev": 1.266}, "mean_of_all_stacks": {"electron_barrier_ev": 1.267, "hole_barrier_ev": 1.153, "percent_with_a_gap": 100.0}, "partly_crystallised": false, "strongest_bragg_peak_of_the_cations": 0.165, "closest_pair_across_without_hydrogen": {"atoms": "Se–N", "angstrom": 3.2}, "hydrogens_on_no_anion": 0, "oxygens_with_two_or_more_hydrogens": 0, "silicons_with_under_four_anions": 2, "quench_ps": 14.1, "structure_from_learned_potential": {"lattice_angstrom": [[11.424, 0.0, 0.0], [-5.712, 9.894, 0.0], [0.0, 0.0, 26.617]], "sites_fractional": [["W", 0.1941, 0.6795, 0.0624], ["Se", 0.8617, 0.3483, 0.9995], ["Se", 0.8593, 0.3453, 0.1247], ["W", 0.3603, 0.014, 0.0614], ["Se", 0.0285, 0.6814, 0.0011], ["Se", 0.0277, 0.6805, 0.1253], ["W", 0.1939, 0.1799, 0.0623], ["Se", 0.8599, 0.8442, 0.0001], ["Se", 0.8605, 0.8474, 0.1245], ["W", 0.3596, 0.5128, 0.0622], ["Se", 0.0285, 0.1809, 0.9991], ["Se", 0.0268, 0.1795, 0.1245], ["W", 0.5269, 0.8457, 0.0607], ["Se", 0.1935, 0.5132, 0.9996], ["Se", 0.1934, 0.513, 0.1251], ["W", 0.5261, 0.3469, 0.0623], ["Se", 0.1926, 0.0129, 0.9994], ["Se", 0.1953, 0.014, 0.1251], ["W", 0.6927, 0.6795, 0.0626], ["Se", 0.36, 0.3465, 0.9996], ["Se", 0.3599, 0.3468, 0.1252], ["W", 0.8625, 0.0136, 0.0611], ["Se", 0.5267, 0.6781, 0.9992], ["Se", 0.5259, 0.6807, 0.1244], ["W", 0.6943, 0.1813, 0.0609], ["Se", 0.3593, 0.846, 0.9989], ["Se", 0.3616, 0.8475, 0.1231], ["W", 0.8604, 0.5134, 0.063], ["Se", 0.5269, 0.1812, 0.9989], ["Se", 0.5273, 0.1805, 0.1236], ["W", 0.028, 0.8476, 0.0629], ["Se", 0.6934, 0.5134, 0.0005], ["Se", 0.693, 0.5132, 0.1252], ["W", 0.0272, 0.3468, 0.0622], ["Se", 0.6948, 0.0131, 0.9985], ["Se", 0.6958, 0.0134, 0.1218], ["N", 0.045, 0.5943, 0.6109], ["N", 0.6987, 0.1028, 0.3013], ["N", 0.2479, 0.7698, 0.2439], ["N", 0.3845, 0.5093, 0.7148], ["N", 0.5915, 0.88, 0.4963], ["N", 0.9126, 0.9295, 0.7684], ["Al", 0.9585, 0.4143, 0.6532], ["N", 0.1845, 0.6119, 0.3384], ["Al", 0.0438, 0.5097, 0.4494], ["Al", 0.3086, 0.7858, 0.4484], ["Al", 0.3123, 0.6993, 0.2904], ["N", 0.9662, 0.7012, 0.7119], ["N", 0.4408, 0.9528, 0.7882], ["Al", 0.9916, 0.236, 0.4186], ["Al", 0.5981, 0.6904, 0.2898], ["Si", 0.4823, 0.7634, 0.6317], ["Al", 0.6671, 0.0442, 0.4644], ["Si", 0.6728, 0.3816, 0.7039], ["Al", 0.9146, 0.6334, 0.6458], ["N", 0.6348, 0.1698, 0.4951], ["N", 0.5381, 0.6408, 0.632], ["Al", 0.9902, 0.6079, 0.8442], ["N", 0.3558, 0.1832, 0.5164], ["N", 0.6203, 0.6734, 0.4193], ["N", 0.122, 0.6878, 0.4257], ["N", 0.3882, 0.681, 0.4274], ["N", 0.8141, 0.2028, 0.6437], ["N", 0.4579, 0.7134, 0.8205], ["Al", 0.5599, 0.3652, 0.8049], ["N", 0.37, 0.3978, 0.3948], ["Al", 0.8307, 0.0487, 0.7906], ["N", 0.9664, 0.487, 0.7945], ["Al", 0.4657, 0.3774, 0.5106], ["Al", 0.0456, 0.6063, 0.7396], ["Al", 0.2152, 0.999, 0.6207], ["N", 0.8309, 0.9616, 0.6613], ["N", 0.8783, 0.9268, 0.4929], ["Si", 0.9904, 0.5494, 0.548], ["Al", 0.2713, 0.0339, 0.3355], ["N", 0.6358, 0.2375, 0.3811], ["Al", 0.5887, 0.1642, 0.2735], ["N", 0.5072, 0.5037, 0.2909], ["N", 0.8482, 0.4175, 0.4465], ["Si", 0.9747, 0.8794, 0.8198], ["N", 0.2313, 0.2436, 0.7477], ["Si", 0.8529, 0.4454, 0.2723], ["Al", 0.4921, 0.3172, 0.6166], ["N", 0.257, 0.1842, 0.3245], ["N", 0.1254, 0.4096, 0.4335], ["N", 0.7673, 0.7529, 0.323], ["N", 0.1481, 0.9449, 0.7955], ["N", 0.9508, 0.3689, 0.2656], ["Al", 0.2645, 0.2082, 0.3971], ["N", 0.9245, 0.8852, 0.8789], ["Al", 0.6857, 0.6419, 0.5918], ["Al", 0.2728, 0.6356, 0.8151], ["Al", 0.9852, 0.952, 0.4357], ["Al", 0.4731, 0.0631, 0.3901], ["N", 0.6777, 0.9638, 0.7435], ["Al", 0.4547, 0.8716, 0.5402], ["N", 0.0965, 0.9109, 0.475], ["Si", 0.7629, 0.0323, 0.6235], ["Al", 0.6338, 0.4596, 0.3074], ["N", 0.215, 0.464, 0.7899], ["N", 0.5434, 0.0153, 0.2238], ["N", 0.3511, 0.7287, 0.6725], ["N", 0.1863, 0.7136, 0.8558], ["N", 0.1097, 0.9937, 0.6769], ["N", 0.1044, 0.5289, 0.5153], ["Al", 0.2534, 0.8574, 0.8079], ["N", 0.0799, 0.9882, 0.5773], ["Al", 0.265, 0.5727, 0.7132], ["Al", 0.0048, 0.7354, 0.4526], ["Al", 0.7565, 0.8653, 0.7194], ["N", 0.1819, 0.3719, 0.3254], ["Si", 0.7474, 0.6914, 0.3844], ["N", 0.6798, 0.6791, 0.7241], ["N", 0.9236, 0.6483, 0.5157], ["N", 0.0647, 0.1228, 0.4023], ["N", 0.1322, 0.8432, 0.3312], ["N", 0.6232, 0.0071, 0.3969], ["Al", 0.8045, 0.641, 0.7546], ["N", 0.5947, 0.4556, 0.5663], ["Al", 0.6124, 0.9338, 0.2687], ["Si", 0.3243, 0.4117, 0.7678], ["Al", 0.0928, 0.1734, 0.3283], ["N", 0.8047, 0.019, 0.5645], ["N", 0.6735, 0.3166, 0.8452], ["Al", 0.4909, 0.8226, 0.3784], ["Al", 0.4871, 0.133, 0.5319], ["Al", 0.7399, 0.489, 0.5177], ["N", 0.579, 0.9389, 0.6228], ["N", 0.3802, 0.709, 0.576], ["N", 0.3285, 0.0895, 0.4068], ["N", 0.5473, 0.1867, 0.6001], ["N", 0.8634, 0.7391, 0.6103], ["Al", 0.7587, 0.8709, 0.8764], ["N", 0.3548, 0.8694, 0.3824], ["Al", 0.277, 0.0227, 0.4725], ["Si", 0.5274, 0.6176, 0.8334], ["Al", 0.0407, 0.8873, 0.7307], ["N", 0.863, 0.1811, 0.4723], ["Al", 0.3449, 0.3751, 0.3199], ["Al", 0.8246, 0.6877, 0.8775], ["Al", 0.0625, 0.4282, 0.3292], ["Al", 0.2794, 0.5001, 0.3967], ["N", 0.9044, 0.2582, 0.3603], ["N", 0.6379, 0.7103, 0.5374], ["N", 0.3833, 0.4901, 0.5079], ["Al", 0.0386, 0.3827, 0.7685], ["Si", 0.5415, 0.5593, 0.6905], ["N", 0.9344, 0.601, 0.292], ["Al", 0.7872, 0.3404, 0.7872], ["N", 0.1162, 0.2474, 0.5311], ["N", 0.8026, 0.4351, 0.658], ["Al", 0.8704, 0.905, 0.2711], ["Al", 0.4578, 0.6002, 0.5627], ["Si", 0.7289, 0.8799, 0.5255], ["N", 0.4596, 0.4562, 0.8116], ["Si", 0.7019, 0.3865, 0.4149], ["N", 0.9125, 0.7717, 0.4015], ["Al", 0.5688, 0.9004, 0.8044], ["N", 0.8297, 0.3885, 0.5484], ["Si", 0.801, 0.2888, 0.4925], ["Al", 0.367, 0.8527, 0.7224], ["Al", 0.2062, 0.1691, 0.5581], ["Al", 0.5243, 0.6911, 0.4705], ["N", 0.6941, 0.5069, 0.3731], ["N", 0.6521, 0.2229, 0.7307], ["Al", 0.8815, 0.1866, 0.2919], ["N", 0.4367, 0.1927, 0.7874], ["Si", 0.4878, 0.1028, 0.7522], ["Al", 0.952, 0.9248, 0.6302], ["Al", 0.2395, 0.7239, 0.6121], ["N", 0.7126, 0.4567, 0.7617], ["Al", 0.1865, 0.4172, 0.5035], ["N", 0.4937, 0.7766, 0.3085], ["N", 0.3742, 0.9339, 0.4944], ["Al", 0.7322, 0.2891, 0.6068], ["Al", 0.5432, 0.4888, 0.415], ["N", 0.0772, 0.4747, 0.7039], ["N", 0.7198, 0.9822, 0.8456], ["N", 0.686, 0.3536, 0.2712], ["N", 0.6591, 0.6818, 0.8723], ["N", 0.2245, 0.7177, 0.7596], ["Al", 0.9379, 0.7524, 0.3278], ["N", 0.5548, 0.4138, 0.6767], ["N", 0.3022, 0.2087, 0.6217], ["Al", 0.091, 0.7577, 0.2656], ["Al", 0.7572, 0.1421, 0.7148], ["N", 0.4176, 0.0604, 0.2983], ["Al", 0.468, 0.021, 0.6352], ["N", 0.877, 0.5697, 0.8972], ["Si", 0.1893, 0.7528, 0.3666], ["Si", 0.725, 0.158, 0.3644], ["Al", 0.2615, 0.1275, 0.7833], ["N", 0.9534, 0.0815, 0.2853], ["Al", 0.2186, 0.1801, 0.6834], ["N", 0.6963, 0.8407, 0.242], ["N", 0.405, 0.0186, 0.6986], ["Al", 0.9804, 0.851, 0.5326], ["N", 0.3041, 0.907, 0.603], ["N", 0.609, 0.4152, 0.4637], ["N", 0.9109, 0.7059, 0.8134], ["N", 0.9774, 0.8306, 0.2516], ["Al", 0.9432, 0.1158, 0.5206], ["Al", 0.3714, 0.945, 0.2462], ["N", 0.881, 0.2225, 0.7686], ["H", 0.9068, 0.7559, 0.2288], ["H", 0.6892, 0.8313, 0.2039], ["H", 0.0123, 0.3999, 0.2348], ["H", 0.5698, 0.0174, 0.1874], ["H", 0.7354, 0.3876, 0.8712], ["H", 0.2047, 0.731, 0.8934], ["H", 0.8762, 0.528, 0.9305], ["H", 0.6229, 0.2256, 0.8626]]}, "structure_after_r2scan": {"lattice_angstrom": [[11.424, 0.0, 0.0], [-5.712, 9.894, 0.0], [0.0, 0.0, 26.617]], "sites_fractional": [["W", 0.2022, 0.6946, 0.0625], ["Se", 0.8696, 0.3622, 0.9999], ["Se", 0.8687, 0.3617, 0.1249], ["W", 0.3691, 0.0291, 0.0618], ["Se", 0.0372, 0.6967, 0.0001], ["Se", 0.0362, 0.6952, 0.1257], ["W", 0.2027, 0.1953, 0.0623], ["Se", 0.8687, 0.8604, 1.0], ["Se", 0.8702, 0.8631, 0.125], ["W", 0.3684, 0.528, 0.0624], ["Se", 0.0371, 0.1959, 0.999], ["Se", 0.0362, 0.1951, 0.1252], ["W", 0.5361, 0.862, 0.0616], ["Se", 0.2022, 0.5284, 0.9994], ["Se", 0.2019, 0.5279, 0.1254], ["W", 0.5354, 0.3624, 0.0626], ["Se", 0.2017, 0.0283, 0.9993], ["Se", 0.2035, 0.0291, 0.1254], ["W", 0.7017, 0.6954, 0.0629], ["Se", 0.3691, 0.362, 0.9995], ["Se", 0.3687, 0.3619, 0.1254], ["W", 0.8711, 0.0293, 0.0616], ["Se", 0.5355, 0.6947, 0.9994], ["Se", 0.5339, 0.6951, 0.1249], ["W", 0.7022, 0.1955, 0.0618], ["Se", 0.3686, 0.8615, 0.9991], ["Se", 0.3687, 0.8615, 0.1239], ["W", 0.8693, 0.5297, 0.0626], ["Se", 0.5358, 0.1964, 0.9992], ["Se", 0.5356, 0.196, 0.1247], ["W", 0.0367, 0.8622, 0.0628], ["Se", 0.7013, 0.5293, 0.0003], ["Se", 0.7023, 0.529, 0.1257], ["W", 0.0361, 0.3615, 0.0623], ["Se", 0.7033, 0.0288, 0.9988], ["Se", 0.7056, 0.0293, 0.1234], ["N", 0.0412, 0.5888, 0.6111], ["N", 0.7045, 0.103, 0.3009], ["N", 0.2504, 0.7662, 0.2456], ["N", 0.3803, 0.5053, 0.7147], ["N", 0.5958, 0.881, 0.4956], ["N", 0.9071, 0.9255, 0.7688], ["Al", 0.9547, 0.411, 0.6532], ["N", 0.1879, 0.6061, 0.34], ["Al", 0.0431, 0.5064, 0.4494], ["Al", 0.3115, 0.7888, 0.4502], ["Al", 0.3129, 0.6902, 0.2912], ["N", 0.9616, 0.6968, 0.7123], ["N", 0.4368, 0.9488, 0.7888], ["Al", 0.994, 0.2332, 0.4178], ["Al", 0.5975, 0.688, 0.2897], ["Si", 0.4779, 0.7586, 0.6311], ["Al", 0.6668, 0.0443, 0.4635], ["Si", 0.6688, 0.3776, 0.7039], ["Al", 0.9107, 0.6296, 0.6459], ["N", 0.636, 0.1692, 0.4955], ["N", 0.5349, 0.6374, 0.6316], ["Al", 0.9858, 0.6036, 0.8441], ["N", 0.3546, 0.1815, 0.5161], ["N", 0.62, 0.6696, 0.4188], ["N", 0.1234, 0.685, 0.4268], ["N", 0.3932, 0.6851, 0.4301], ["N", 0.8084, 0.1977, 0.6438], ["N", 0.4543, 0.7093, 0.8211], ["Al", 0.5549, 0.3604, 0.8045], ["N", 0.3684, 0.3984, 0.3922], ["Al", 0.826, 0.0443, 0.7902], ["N", 0.9619, 0.4825, 0.7945], ["Al", 0.4642, 0.3743, 0.5105], ["Al", 0.0421, 0.6022, 0.7398], ["Al", 0.2067, 0.9942, 0.6211], ["N", 0.8213, 0.9537, 0.6609], ["N", 0.8787, 0.9258, 0.4918], ["Si", 0.9879, 0.5459, 0.5481], ["Al", 0.2684, 0.0287, 0.3374], ["N", 0.64, 0.2373, 0.3797], ["Al", 0.5931, 0.1651, 0.2757], ["N", 0.5064, 0.5018, 0.2896], ["N", 0.8487, 0.4163, 0.4459], ["Si", 0.9702, 0.8746, 0.8197], ["N", 0.2261, 0.2399, 0.7479], ["Si", 0.8541, 0.4434, 0.2734], ["Al", 0.4878, 0.3134, 0.6162], ["N", 0.2613, 0.1809, 0.3234], ["N", 0.1271, 0.4084, 0.4326], ["N", 0.767, 0.7477, 0.3221], ["N", 0.1426, 0.9395, 0.7952], ["N", 0.9509, 0.3674, 0.2656], ["Al", 0.2644, 0.207, 0.3959], ["N", 0.9203, 0.881, 0.8791], ["Al", 0.682, 0.6387, 0.5916], ["Al", 0.2688, 0.6318, 0.8151], ["Al", 0.9869, 0.9508, 0.4347], ["Al", 0.4732, 0.0627, 0.3839], ["N", 0.6726, 0.9594, 0.7437], ["Al", 0.4639, 0.8725, 0.5415], ["N", 0.0976, 0.9092, 0.474], ["Si", 0.758, 0.028, 0.6227], ["Al", 0.6336, 0.4593, 0.3066], ["N", 0.2107, 0.46, 0.7901], ["N", 0.5408, 0.0168, 0.2257], ["N", 0.3497, 0.7255, 0.6729], ["N", 0.1819, 0.7094, 0.8557], ["N", 0.1033, 0.9924, 0.6772], ["N", 0.0994, 0.5214, 0.5155], ["Al", 0.249, 0.8529, 0.8077], ["N", 0.0751, 0.9851, 0.5769], ["Al", 0.2609, 0.5687, 0.7129], ["Al", 0.0051, 0.733, 0.4523], ["Al", 0.7505, 0.8602, 0.7196], ["N", 0.1749, 0.3581, 0.315], ["Si", 0.7469, 0.6872, 0.3837], ["N", 0.6743, 0.6742, 0.7249], ["N", 0.923, 0.6467, 0.5157], ["N", 0.0667, 0.1207, 0.4004], ["N", 0.1331, 0.8385, 0.3318], ["N", 0.625, 0.0061, 0.3956], ["Al", 0.8001, 0.636, 0.7546], ["N", 0.5927, 0.4529, 0.5659], ["Al", 0.6158, 0.934, 0.269], ["Si", 0.3199, 0.4081, 0.7678], ["Al", 0.0956, 0.1677, 0.3242], ["N", 0.8063, 0.0163, 0.5645], ["N", 0.6683, 0.3124, 0.8455], ["Al", 0.4919, 0.8229, 0.3792], ["Al", 0.4857, 0.1295, 0.5312], ["Al", 0.7378, 0.4869, 0.5177], ["N", 0.5726, 0.9345, 0.6185], ["N", 0.377, 0.7055, 0.5755], ["N", 0.3299, 0.0889, 0.4066], ["N", 0.5427, 0.1829, 0.5999], ["N", 0.8593, 0.7346, 0.6102], ["Al", 0.7548, 0.8663, 0.8752], ["N", 0.3542, 0.8668, 0.3838], ["Al", 0.2786, 0.0224, 0.4722], ["Si", 0.5234, 0.6132, 0.8336], ["Al", 0.0355, 0.8835, 0.7302], ["N", 0.8637, 0.1805, 0.4714], ["Al", 0.3418, 0.3728, 0.3176], ["Al", 0.8205, 0.6829, 0.8776], ["Al", 0.0671, 0.4227, 0.33], ["Al", 0.2905, 0.5088, 0.4031], ["N", 0.9081, 0.2574, 0.3599], ["N", 0.6356, 0.7081, 0.5367], ["N", 0.3813, 0.4863, 0.507], ["Al", 0.0341, 0.378, 0.7685], ["Si", 0.5372, 0.5551, 0.6904], ["N", 0.9351, 0.5986, 0.2932], ["Al", 0.7828, 0.3361, 0.787], ["N", 0.1142, 0.2439, 0.5307], ["N", 0.7986, 0.431, 0.6582], ["Al", 0.8679, 0.8976, 0.2699], ["Al", 0.4537, 0.596, 0.562], ["Si", 0.7306, 0.8786, 0.5249], ["N", 0.455, 0.4517, 0.8119], ["Si", 0.7019, 0.3841, 0.4145], ["N", 0.9125, 0.7687, 0.4008], ["Al", 0.5644, 0.8963, 0.8046], ["N", 0.8266, 0.3866, 0.5482], ["Si", 0.8014, 0.288, 0.4921], ["Al", 0.3645, 0.849, 0.7228], ["Al", 0.204, 0.1653, 0.5577], ["Al", 0.5315, 0.6939, 0.4712], ["N", 0.6925, 0.5038, 0.3726], ["N", 0.649, 0.2199, 0.7311], ["Al", 0.8877, 0.1863, 0.2913], ["N", 0.4312, 0.1877, 0.7871], ["Si", 0.4846, 0.0988, 0.7526], ["Al", 0.9451, 0.9206, 0.6294], ["Al", 0.2353, 0.7209, 0.6119], ["N", 0.7081, 0.4521, 0.7618], ["Al", 0.1841, 0.4133, 0.504], ["N", 0.4952, 0.7759, 0.3091], ["N", 0.3768, 0.9343, 0.4971], ["Al", 0.7276, 0.2849, 0.6066], ["Al", 0.5418, 0.485, 0.4142], ["N", 0.0732, 0.47, 0.7041], ["N", 0.7158, 0.9788, 0.8458], ["N", 0.6867, 0.3535, 0.271], ["N", 0.655, 0.677, 0.8728], ["N", 0.2211, 0.7143, 0.7594], ["Al", 0.9392, 0.7511, 0.328], ["N", 0.5507, 0.4097, 0.6765], ["N", 0.2977, 0.2056, 0.6216], ["Al", 0.0916, 0.7531, 0.2662], ["Al", 0.7524, 0.1379, 0.7147], ["N", 0.4263, 0.0559, 0.3059], ["Al", 0.4598, 0.0164, 0.6346], ["N", 0.8753, 0.5676, 0.8982], ["Si", 0.1909, 0.748, 0.3677], ["Si", 0.7299, 0.1575, 0.364], ["Al", 0.2559, 0.1224, 0.7827], ["N", 0.9505, 0.073, 0.2843], ["Al", 0.2142, 0.179, 0.6831], ["N", 0.6942, 0.8368, 0.2412], ["N", 0.4035, 0.0148, 0.6989], ["Al", 0.9802, 0.8497, 0.5315], ["N", 0.2928, 0.9011, 0.6052], ["N", 0.6078, 0.4122, 0.4632], ["N", 0.9046, 0.7007, 0.814], ["N", 0.9795, 0.827, 0.2512], ["Al", 0.9421, 0.1128, 0.5196], ["Al", 0.374, 0.9401, 0.2532], ["N", 0.8759, 0.2184, 0.7687], ["H", 0.9084, 0.7486, 0.2298], ["H", 0.6864, 0.8277, 0.2033], ["H", 0.016, 0.3995, 0.2359], ["H", 0.5581, 0.0167, 0.1886], ["H", 0.7313, 0.3839, 0.871], ["H", 0.2017, 0.7284, 0.8931], ["H", 0.8712, 0.5215, 0.9308], ["H", 0.6184, 0.2218, 0.8633]]}, "definitions": "The barrier for holes is the channel's valence edge less the insulator's, and that for electrons is the insulator's conduction edge less the channel's. By our own rule, the glass's valence edge passes over one filled level for every 20 anions, which in oxides usually puts it 0.2 to 0.7 eV under the highest, and with nitrogen can put it further. Its conduction edge passes over up to as many empty levels that are spread over fewer than ten atoms.", "run_times": ["r²SCAN and HSE06 on the channel in our DFT code, 2 runs (3 to 12 atoms): 24 to 45 s each on 16 vCPUs (AMD EPYC, Intel Xeon).", "melt, quench and vibrations of the glass with PET-MAD, 6 runs (124 atoms): 2,650 to 3,877 s each on 4 vCPUs (AMD EPYC).", "r²SCAN relaxation of the glass in our DFT code, 6 runs (124 atoms): 91 to 128 s each on 16 vCPUs (AMD EPYC, Intel Xeon).", "levels of the glass in our DFT code, once with HSE06 and twice with dielectric-dependent PBE0, 6 runs (124 atoms): 91 to 325 s each on 16 vCPUs (AMD EPYC).", "melt and quench of the film with PET-MAD, 16 runs (176 atoms): 1,138 to 3,242 s each on 4 vCPUs (AMD EPYC, Intel Xeon).", "relaxation of the sheet on the film with PET-MAD and D3, 16 runs (212 atoms): 374 to 795 s each on 4 vCPUs (AMD EPYC, Intel Xeon).", "r²SCAN+rVV10 relaxation of the stack in our DFT code, 16 runs (212 atoms): 62 to 147 s each on 16 vCPUs (AMD EPYC, Intel Xeon)."]}